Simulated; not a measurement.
{"formula": "ScPt2Si", "space_group": "Cmcm", "property": "optical response and colour of a metal", "method": {"name": "r²SCAN", "program": "dft", "known_error": "In our tests on 21 metals, its reflectance near 633 nm missed the measured one by 4 percentage points in the median, but by 19 to 28 in copper, TiN and AuAl₂, and in an earlier test by 38 in VN."}, "notes": ["The spectrum is that of independent particles, without local fields or spin–orbit coupling. The free electrons' damping isn't calculated, but taken as 0.1 eV. The transitions between bands are smeared by 0.1 eV, and their lifetimes, which would smooth peaks and dips, are left out.", "A reflectance is a flat surface's at normal incidence, and the colour is that of its mirror reflection in daylight. They and ε are means over polarisations. The film is free-standing and has that mean ε, and the sunlight is AM1.5G. The sphere is far smaller than the wavelength, and a value for a range is a mean over photon energy.", "The lowest plasmon is taken as the first energy at which ε₁ rises through zero with an ε₂ under 2, or under 5 if that zero is sharp. The strongest peak of energy loss can lie far higher. Over 8 eV ε₁ often grazes zero, so the plasmon can be many eV wide, and another zero could have counted. Its energy hasn't been tested against measurement."], "structure": {"cell": {"a": 3.705, "b": 9.835, "c": 6.971}, "sites": [["Sc", "4c", 0, 0.049, 0.25], ["Pt", "8f", 0, 0.361, 0.0481], ["Si", "4c", 0, 0.7676, 0.25]], "relaxed_in": "r²SCAN", "starting_structure": "a calculated one from the Materials Project"}, "values": {"unscreened_plasma_energy_of_free_electrons_eV": 3.75, "least_unscreened_plasma_energy_over_polarisations_eV": 2.91, "polarisation_of_plasmon_and_onset": "along a", "lowest_plasmon_eV": 17.64, "interband_onset_eV": null, "reflectance_percent": {"450 nm": 53, "550 nm": 50, "633 nm": 47, "650 nm": 46}, "permittivity_at_633_nm": {"ε1": 17, "ε2": 19}, "interband_ε2": {"0.5 eV": 14, "0.75 eV": 12, "1 eV": 10, "1.25 eV": 13, "1.5 eV": 15, "2 eV": 20, "3 eV": 19, "5 eV": 10}, "colour_CIELAB": {"L*": 76, "a*": 0, "b*": -3, "C*": 3}, "sunlight_absorbed_by_an_opaque_piece_percent": 51, "daylight_through_a_10_nm_film_percent": 20, "width_of_hyperbolic_range_eV": 0.07, "absorption_of_a_small_sphere_in_water_um2_per_um3": {"400 to 700 nm": 9.6, "700 to 1350 nm": 4.9}, "mean_interband_ε2_from_800_to_2500_nm": 12}, "ground_state": {"method": "r²SCAN", "program": "dft", "energy_above_hull_meV_per_atom": 0, "magnetic_order": "none"}, "notes_on_the_results": {"notes": ["The free electrons' plasma energy is 3.75 eV (5.0 along a, 2.9 along b and 2.9 along c). The plasmon is given for light polarised along a, where the crystal conducts best. That polarisation's ε₁ first rises through zero at 1.11 eV, but with an ε₂ of 11 that is too damped to count as a plasmon. The lowest zero that is sharp, or has little loss, is the plasmon at 17.64 eV.", "Up to 8 eV, the mean ε₂ of the transitions between bands has a local peak of 22 at 2.2 eV. For light polarised along a, the ε₂ of the transitions between bands is already over 1 at 0.3 eV, the lowest energy that is looked at, so no onset is given. A clear window, in which it stays under 1 just above the plasmon, is looked for only where the plasmon lies under 5 eV.", "At 633 nm, by axis, ε is 9.9 + 13i along a, 25 + 25i along b and 17 + 18i along c. Depending on the polarisation, it reflects 41% along a, 54% along b and 48% along c, a contrast of 13 points.", "Between 0.5 and 5 eV, a small sphere of it in water absorbs with its most prominent peak at 1.06 eV, where its cross-section for each volume is 5.3 μm² per μm³ and ε is −2.3 + 10i for the polarisation that absorbs most. By 5 eV that cross-section has risen further, to 48. The sphere's plasmon needs ε₁ near −3.5 and a small ε₂.", "From 0.82 eV to 0.89 eV the crystal is hyperbolic: ε₁ is negative for one polarisation and positive for another, and in both larger in size than ε₂. The loss matters least at 0.87 eV, where ε is −14 + 13i along a, 13 + 11i along b and 9.4 + 14i along c. Its lower end is set by the positive ε₁, where ε is 12 + 12i along b. Its upper end is set by the negative ε₁, where ε is −12 + 12i along a."]}, "run_times": {"this_property": ["r²SCAN single point with independent-particle optics (8 atoms, 540 k-points, 69 empty bands): 18 min on 4 vCPUs (AMD EPYC)."]}}